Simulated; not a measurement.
{"formula": "NaAuS4O14", "space_group": "P2_1/c", "property": "surface energy and band edges", "of": {"face": "(0 0 1)", "termination": "O, with O at 0.65 Å, S at 1.01 Å, O at 1.51 Å, O at 1.70 Å and O at 2.16 Å beneath it as cut"}, "method": {"name": "r²SCAN on a slab, with HSE06 for the band edges that are marked so", "program": "dft", "known_error": "In our tests on ten faces, ionisation energies were on average 0.4 eV off in HSE06 and 0.8 in r²SCAN, and up to 1.1 and 1.7 too low (MgO), and seven faces' affinities 0.3 and 0.4 eV off on average, and up to 0.9 and 1.2; the surface energy is untested."}, "notes": ["The band edges are the crystal's own, and leave out the face's states in the gap.", "The cut isn't flat, but goes round some atoms.", "The cut breaks 6.1 Na–O (2.36 Å) bonds per nm², for the two new faces together.", "The slab is bare and stoichiometric. A learned potential (PET-OMat) chose its cut and starting positions, from which r²SCAN relaxed it, with its middle held. A reconstruction may have been missed.", "The values leave out spin–orbit coupling.", "The remaining notes are on the crystal's structure and ground state.", "In our tests on compounds of Rh, Ir, Pd, Pt or Au with oxygen or a halogen, the gap in r²SCAN was typically 30 to 50% narrower than HSE06's, which may itself be too wide."], "values": {"surface_energy_J_per_m2": 0.17, "ionisation_energy_eV": 9.22, "electron_affinity_eV": 6.82, "ionisation_energy_hse06_eV": 10.24, "electron_affinity_hse06_eV": 6.57, "gap_at_face_eV": 1.88, "filled_surface_states_above_valence_top_eV": 0.52, "tensile_surface_stress_averaged_over_directions_N_per_m": 0.3, "outer_atoms_move_out_from_slab_middle_A": {"O": 0.05}}, "structure": {"cell": {"a": 5.423, "b": 12.017, "c": 9.883, "beta": 113.67}, "sites": [["Na", "2a", 0, 0, 0], ["Au", "2d", 0.5, 0, 0.5], ["S", "4e", 0.2857, 0.0357, 0.7403], ["S", "4e", 0.351, 0.2259, 0.5821], ["O", "4e", 0.0714, 0.0015, 0.7795], ["O", "4e", 0.1853, 0.1559, 0.6635], ["O", "4e", 0.1813, 0.1805, 0.0233], ["O", "4e", 0.2765, 0.538, 0.1128], ["O", "4e", 0.3229, 0.1497, 0.4529], ["O", "4e", 0.3784, 0.7387, 0.8148], ["O", "4e", 0.4493, 0.5481, 0.6482]], "relaxed_in": "r²SCAN", "starting_structure": "a measured one from the Crystallography Open Database", "slab": {"atoms": 120, "thickness_A": 27.2, "surface_cell": {"a": 5.42, "b": 12.02, "gamma": 90.0}}}, "ground_state": {"method": "r²SCAN", "program": "dft", "energy_above_hull_meV_per_atom": 0, "magnetic_order": "none"}, "run_times": {"this_property": ["The learned potential PET-OMat, first guess at the structure, which DFT may not use (40 atoms): 20 s on 4 vCPUs (AMD EPYC).", "The learned potential PET-OMat, screening and relaxations of candidate slabs, 4 runs: from 2.5 min (at most 128 atoms, 1 face) to 16 min (at most 128 atoms, 12 faces) on 16 vCPUs, summing to 33 min.", "r²SCAN relaxation in a fixed cell, 6 runs (cell with vacuum): from 27 s (40 atoms, 6 k-points, 7 steps) to 3.3 min (120 atoms, 6 k-points, 12 steps) on 16 vCPUs (Intel Xeon), summing to 12 min.", "r²SCAN single point, 11 runs: from 12 s (40 atoms, 24 k-points) to 98 s (120 atoms, 6 k-points, cell with vacuum) on 16 vCPUs (Intel Xeon), summing to 7.8 min.", "r²SCAN single point (40 atoms, 6 k-points, cell with vacuum): 53 s on 4 vCPUs (Intel Xeon).", "r²SCAN single point with band energies, 4 runs: from 11 s (40 atoms, 20 k-points, bands at 1 k-point) to 4.9 min (120 atoms, 8 k-points, bands at 18 k-points, cell with vacuum) on 16 vCPUs (Intel Xeon), summing to 12 min.", "r²SCAN single point with band energies (40 atoms, 12 k-points, bands at 1 k-point): 27 s on 4 vCPUs (Intel Xeon).", "HSE06 single point with band energies (40 atoms, 20 k-points, bands at 1 k-point): 29 s on 32 vCPUs (Intel Xeon).", "HSE06 single point, 3 runs (cell with vacuum): from 68 s (40 atoms, 6 k-points) to 2.5 min (80 atoms, 3 k-points) on 16 vCPUs (Intel Xeon), summing to 5.6 min.", "Together these used 19 vCPU-hours.", "These runs were for 3 cuts of its faces together."]}}